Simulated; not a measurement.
{"formula": "Mg2TiO4", "space_group": "P4_122", "property": "infrared spectrum", "method": {"name": "r²SCAN, from the harmonic vibrations at Γ and the Born charges", "program": "dft", "known_error": "In our tests of r²SCAN on 200 measured infrared and Raman lines of 41 crystals, half of the frequencies were within 1.6% and nine in ten within 7%, soft ones worst, but no intensity was compared with a measurement."}, "notes": ["By symmetry, the optical modes are 9A1 + 10B1 + 11B2, seen in Raman spectra alone; 11A2, seen in infrared spectra alone; and 20E, seen in both Raman and infrared spectra.", "The lines are at their harmonic, transverse frequencies. Stability away from Γ wasn't calculated. Only some are described one by one, mostly the strongest. Intensities are areas, averaged over directions and for a mole of the formula as it's written. A relative one has the largest as 100, and is null where symmetry forbids the line. Brackets give the direction of the field that is absorbed. Only the main shares of the kinetic energy are given. A line with no motion named may still stretch bonds.", "The remaining notes are on the crystal's structure and ground state.", "In a wide-gap oxide of Ti, V, Nb, Ta, Mo or W, the gap in r²SCAN is typically 0 to 15% below the measured edge of absorption, by our tests."], "caution": "Some of these results are doubtful; see the notes after them.", "values": {"infrared_active_lines": 31, "strongest_line_cm-1": 581, "its_intensity_km_per_mol": 794, "total_intensity_km_per_mol": 6447, "highest_polar_longitudinal_frequency_cm-1": 782, "lines": [{"frequency_cm-1": 125, "symmetry": "B2", "relative_intensity": null, "raman_active": true, "kinetic_energy": "Ti 64%, Mg 18%, O 18%"}, {"frequency_cm-1": 206, "symmetry": "A2 (∥ c)", "relative_intensity": 41, "raman_active": false, "kinetic_energy": "Mg 40%, Ti 35%, O 26%"}, {"frequency_cm-1": 325, "symmetry": "E (⊥ c)", "relative_intensity": 40, "raman_active": true, "kinetic_energy": "O 56%, Mg 39%"}, {"frequency_cm-1": 336, "symmetry": "E (⊥ c)", "relative_intensity": 99, "raman_active": true, "kinetic_energy": "O 67%, Mg 18%"}, {"frequency_cm-1": 356, "symmetry": "A2 (∥ c)", "relative_intensity": 88, "raman_active": false, "kinetic_energy": "Mg 45%, O 38%, Ti 17%", "motion": "stretches Ti–O and Mg–O"}, {"frequency_cm-1": 406, "symmetry": "E (⊥ c)", "relative_intensity": 76, "raman_active": true, "kinetic_energy": "O 54%, Mg 42%", "motion": "stretches Mg–O"}, {"frequency_cm-1": 428, "symmetry": "E (⊥ c)", "relative_intensity": 55, "raman_active": true, "kinetic_energy": "O 55%, Mg 44%", "motion": "stretches Mg–O"}, {"frequency_cm-1": 549, "symmetry": "A2 (∥ c)", "relative_intensity": 38, "raman_active": false, "kinetic_energy": "O 77%", "motion": "stretches Mg–O"}, {"frequency_cm-1": 581, "symmetry": "E (⊥ c)", "relative_intensity": 100, "raman_active": true, "kinetic_energy": "O 79%", "motion": "stretches Mg–O and Ti–O"}, {"frequency_cm-1": 729, "symmetry": "A1", "relative_intensity": null, "raman_active": true, "kinetic_energy": "O 94%", "motion": "stretches Ti–O"}], "all_absorbing_lines_cm-1": [151, 151, 206, 240, 254, 255, 270, 272, 282, 290, 325, 328, 336, 356, 374, 403, 406, 417, 428, 444, 447, 478, 482, 520, 549, 571, 581, 602, 602, 657, 719], "their_relative_intensities": [1, 2, 41, 4, 5, 3, 5, 6, 27, 20, 40, 34, 99, 88, 28, 8, 76, 16, 55, 21, 3, 13, 9, 16, 38, 14, 100, 16, 14, 1, 7]}, "structure": {"cell": {"a": 5.978, "c": 8.395}, "sites": [["Mg", "4a", 0, 0.2484, 0], ["Mg", "4c", 0.2521, 0.2521, 0.375], ["Ti", "4b", 0.5, 0.2365, 0], ["O", "8d", 0.0265, 0.2627, 0.7523], ["O", "8d", 0.2607, 0.4831, 0.9834]], "relaxed_in": "r²SCAN", "starting_structure": "a calculated one from the Materials Cloud three-dimensional crystals database, as copied in the data set Massive Atomic Diversity"}, "ground_state": {"method": "r²SCAN", "program": "dft", "energy_above_hull_meV_per_atom": 5, "magnetic_order": "none"}, "notes_on_the_results": {"notes": ["The second strongest line, at 336 cm⁻¹, is 99% as strong as the strongest, so a small error could make them change places.", "The Born charges, as means over directions and each element's atoms, are 2.10 for Mg, 4.64 for Ti and −2.21 for O."]}, "run_times": {"this_property": ["r²SCAN DFPT Γ-point phonons, permittivity and Born charges with their ground state (28 atoms, 36 k-points): 5.8 min on 16 vCPUs (AMD EPYC)."]}}